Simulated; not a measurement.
{"formula": "HgIn2Te4", "space_group": "I-42m", "property": "an insulator's onset of absorption, refractive index and limiting solar efficiency", "method": {"name": "an absorption spectrum, starting from the crystal as relaxed in r²SCAN+rVV10", "program": "dft", "settings": {"gap": "G0W0", "wavelength": 589, "thickness": 500}, "run_in": "r²SCAN+rVV10", "by_quantity": ["optical gap: r²SCAN+rVV10 with independent particles and G₀W₀'s gap, where absorption reaches 1 per μm", "band gap: G₀W₀ from r²SCAN", "birefringence: r²SCAN+rVV10 with independent particles and G₀W₀'s gap, at long wavelengths; in size", "electronic permittivity: r²SCAN+rVV10 with independent particles and G₀W₀'s gap; a mean over directions", "refractive index: r²SCAN+rVV10 with independent particles and G₀W₀'s gap, at long wavelengths; a mean over directions"], "in_general": "Direct transitions are summed as independent particles, usually on r²SCAN's bands, and all are moved by one shift, to the chosen method's least direct gap. Excitons, local fields, phonons and spin–orbit coupling are left out. Abbe numbers are typically a quarter too high, and absorption near the edge is often only half the measured. The DFT code gives the shifted dielectric function and the gap's transitions, from few k-points, since it interpolates by k·p theory. Our own scripts work out the absorption, indices, Kane energy and a film's limiting efficiency under NREL's ASTM G173 spectrum.", "caveats": ["A shift to G₀W₀'s gap, with no excitons to draw the absorption back down, tends to make the index and its dispersion too low, most where the gap is wide.", "Two orderings of Hg and In have been reported. This is the one in I-42m, and the one in I-4 is calculated apart."]}, "notes": ["If p, d or f levels of Hg and Te form a band edge, spin–orbit coupling mixes them, which can shrink the spread between polarisations.", "A shift to G₀W₀'s gap, with no excitons to draw the absorption back down, tends to make the index and its dispersion too low, most where the gap is wide. Our tests of the index and the Abbe number were with HSE06's gap."], "values": {"photon_energy_at_which_absorption_reaches_1_per_μm_in_eV": 1.4, "height_of_the_onset_of_absorption_above_the_band_gap_in_eV": 0.06, "Kane_energy_of_the_transition_across_the_least_direct_gap_in_eV": 5.54, "spread_of_the_onset_of_absorption_between_polarisations_in_eV": 0.21, "absorption_coefficient_at_589_nm_in_per_μm": 5.18, "limiting_solar_efficiency_of_a_film_500_nm_thick_in_%": 30.4, "refractive_index_at_589_nm": 3.66, "refractive_index_at_589_nm_if_that_lies_below_the_direct_gap": null, "long-wave_refractive_index_by_independent_particles": 3.05, "electronic_permittivity_by_independent_particles": 9.31, "birefringence_at_589_nm": 0.074, "birefringence_at_589_nm_if_that_lies_below_the_direct_gap": null, "long-wave_birefringence_by_independent_particles": 0.022, "Abbe_number": null, "band_gap_by_G₀W₀_to_which_the_spectrum_is_moved_in_eV": 1.34}, "structure": {"cell": {"a": 6.217, "c": 12.663}, "sites": [["Hg", "2a", 0, 0, 0], ["In", "4d", 0, 0.5, 0.25], ["Te", "8i", 0.2794, 0.2794, 0.1131]], "relaxed_in": "r²SCAN+rVV10", "starting_structure": "a guess, made by ordering Hg and In as in a defect stannite, in the cell of an entry of the Crystallography Open Database"}, "notes_on_the_results": {"notes": ["Optical spectrum by independent particles, in the DFT code with r²SCAN+rVV10, without excitons, local fields, phonons or spin–orbit coupling. Every transition is moved up by 0.48 eV, which makes the least direct gap the same as in G₀W₀ from r²SCAN, 1.34 eV. That is also its band gap.", "The transition across r²SCAN+rVV10's least direct gap, at Γ, is allowed: its Kane energy 2|p|²/m is 5.54 eV, as a mean over polarisations (8.3 across c and 0.00 along c). That is summed over the 2 transitions within about 0.03 eV of the lowest.", "Averaged over polarisations, absorption reaches 1 per μm (10⁴ cm⁻¹) at 1.40 eV, which is 0.06 eV above the band gap of 1.34 eV, and 10 per μm at 2.34 eV. At 589 nm (2.10 eV) it is 5.2 per μm.", "Some polarisation reaches 1 per μm at 1.37 eV, and at 1.58 eV all of them do, a spread of 0.21 eV. By axis, it is first reached at 1.37 eV across c and 1.58 eV along c.", "Up to 8 eV, the mean ε₂ has peaks of 12 at 2.9 eV and 13 at 4.5 eV.", "With the ions held, the mean permittivity is 9.31 in the static limit, for a long-wave index of 3.05 and a birefringence of 0.022. At 589 nm the mean refractive index is 3.66 (3.68 across c and 3.61 along c), with a birefringence of 0.074. That photon's energy lies above the direct gap, so the index there is the real part of a complex one, and can change fast with the wavelength. The mean index rises by 0.6606 from 656 to 486 nm, for an Abbe number of 4.0, which doesn't count, since the crystal absorbs at or near those wavelengths.", "Sunlight (AM1.5G) offers 35.0 mA/cm² above the band gap of 1.34 eV, of which a film 500 nm thick on a mirror, with no reflection at its front, absorbs 31.7. With only the radiative loss of a perfect absorber with that gap, the film's efficiency would be 30.4%."]}, "run_times": {"this_calculation": ["G₀W₀@r²SCAN quasiparticle energies with their ground state, 4 runs (7 atoms): from 1.7 min (4 k-points, 611 bands, 100 eV screening cutoff) to 7.1 min (32 k-points, 611 bands, 100 eV screening cutoff) on 4 vCPUs, summing to 17 min.", "G₀W₀@r²SCAN quasiparticle energies with their ground state, 2 runs (7 atoms): 7.8 min (4 k-points, 2,392 bands, 260 eV screening cutoff) and 11 min (4×4×4 k-mesh, 611 bands, 100 eV screening cutoff) on 16 vCPUs (Intel Xeon).", "r²SCAN+rVV10 single point with band energies (7 atoms, 5×5×5 k-mesh, bands at 8 k-points): 25 s on 4 vCPUs (AMD EPYC).", "r²SCAN+rVV10 single point with independent-particle optics, 2 runs (7 atoms, 147 k-points): 64 s (1 k-point for the optics, 13 empty bands) and 4.1 min (43 empty bands) on 4 vCPUs.", "Together these used 6.6 vCPU-hours."]}}